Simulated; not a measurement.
{"formula": "Nb5Ge3", "space_group": "I4/mcm", "property": "lattice thermal conductivity", "of": {"temperature_K": 300}, "method": {"name": "the phonons' Boltzmann equation with three-phonon, four-phonon and isotope scattering but none by electrons, and wave-like tunnelling between branches, on forces from r²SCAN", "program": "The DFT code, phono3py 4.13 and FourPhonon 1.3, with our own scripts for the force constants", "known_error": "In our test on six metals, against the lattice's part in published calculations that have the electrons' scattering, three came within 15% and three were about 2 to 4 times too high, and four carbides and nitrides that we checked for their high values were 4 to 9 times too high."}, "notes": ["The conductivity is a mean over directions, for the perfect lattice as it is at 0 K, whether or not that survives to this temperature.", "The force constants were fitted to the forces in 68 randomly displaced supercells, without the long-range forces of Born charges, which need a gap.", "In r²SCAN the crystal has no gap, or one of under 0.1 eV. Heat that electrons carry, which is most of a good metal's, is left out, and so is their scattering of phonons. In our test, InAs, InSb and black phosphorus, whose calculated gaps are under 0.1 eV, came within 13% of their measured conductivities. Cu, TiC and θ-TaN came within 15% of the lattice's part in published calculations that have that scattering, but W was 4 times as high. Al was about 2 to 3.5 times as high as published even without it. TiN, HfN, TaC and NbC, which were checked for their high values, were 4 to 9 times as high as published lattice parts.", "The strongest bonds set the cubic forces' share, which says little of a loosely held atom.", "The carriers' medians are weighted by the heat that each mode carries, and that of the free path needn't be the product of the other two. These medians follow whichever modes still carry the heat, so more scattering can raise them.", "Branches are counted from the lowest at each wavevector.", "The phonons' mesh has 450 wavevectors, and a listed mode's share of the heat is that of all its equivalent wavevectors together. The modes nearest Γ also stand for the longer waves that the mesh misses, so their shares, and those of the lowest frequencies, depend on the mesh.", "Tunnelling between branches is in the conductivity, and is left out of the shares of the heat and of the medians. Tunnelling isn't calculated again for any figure in grains, with one isotope or without four-phonon scattering.", "The grains' walls are taken to scatter every phonon.", "The heat capacity and the diffusivity too are the vibrations' alone.", "The supercells' electrons are smeared by 0.2 eV, which weakens any anomaly that comes from the Fermi surface.", "Wavevectors q are in the reciprocal axes of the conventional cell."], "caution": "The crystal's structure or ground state is in some doubt; see the notes after the results.", "structure": {"cell": {"a": 10.188, "c": 5.138}, "sites": [["Nb", "4b", 0, 0.5, 0.25], ["Nb", "16k", 0.0758, 0.2222, 0], ["Ge", "4a", 0, 0, 0.25], ["Ge", "8h", 0.1654, 0.6654, 0]], "relaxed_in": "r²SCAN", "starting_structure": "a calculated one from the Materials Project"}, "values": {"conductivity_W_per_m_K": 9.3, "conductivity_by_axis_W_per_m_K": {"a": 9.4, "b": 9.4, "c": 9.0}, "isotopically_pure_conductivity_W_per_m_K": 9.6, "conductivity_in_100_nm_grains_W_per_m_K": 6.4, "lattice_thermal_diffusivity_mm2_per_s": 4.0, "isochoric_heat_capacity_MJ_per_m3_K": 2.32, "heat_carriers": {"median_free_path_nm": 29, "median_speed_km_per_s": 2.9, "median_lifetime_ps": 12, "percent_of_heat_capacity_that_carries_half_the_heat": 1.9}, "frequency_below_which_heat_is_carried_cm-1": {"50%": 91, "90%": 193}, "percent_of_heat_by_frequency_cm-1": {"0 to 25": 4, "25 to 50": 17, "50 to 75": 19, "75 to 100": 17, "100 to 125": 11, "125 to 150": 10, "150 to 175": 9, "175 to 200": 5, "200 to 225": 4, "225 to 250": 3, "over 250": 3}, "percent_of_heat_by_branch": {"1": 14, "2": 19, "3": 20, "4": 5, "5": 3, "6": 1, "7 to 48": 38}, "modes_that_carry_the_most_heat": [{"branch": 3, "at": "q = (1/5, 0, 0)", "equivalent_wavevectors": 4, "frequency_cm-1": 42, "speed_km_per_s": 6.4, "lifetime_ps": 53, "percent_of_heat": 5.8}, {"branch": 3, "at": "q = (1/5, 0, 1/9)", "equivalent_wavevectors": 8, "frequency_cm-1": 57, "speed_km_per_s": 5.7, "lifetime_ps": 17, "percent_of_heat": 2.8}, {"branch": 2, "at": "q = (1/5, 0, 0)", "equivalent_wavevectors": 4, "frequency_cm-1": 24, "speed_km_per_s": 3.6, "lifetime_ps": 70, "percent_of_heat": 2.5}, {"branch": 3, "at": "q = (1/5, 1/5, 1/9)", "equivalent_wavevectors": 8, "frequency_cm-1": 69, "speed_km_per_s": 5.6, "lifetime_ps": 15, "percent_of_heat": 2.1}, {"branch": 2, "at": "q = (1/5, 0, 1/9)", "equivalent_wavevectors": 8, "frequency_cm-1": 35, "speed_km_per_s": 3.5, "lifetime_ps": 33, "percent_of_heat": 2.1}, {"branch": 3, "at": "q = (1/5, 1/5, 0)", "equivalent_wavevectors": 4, "frequency_cm-1": 59, "speed_km_per_s": 6.2, "lifetime_ps": 23, "percent_of_heat": 2.1}, {"branch": 4, "at": "q = (2/5, 1/5, 1/9)", "equivalent_wavevectors": 16, "frequency_cm-1": 97, "speed_km_per_s": 4.9, "lifetime_ps": 12, "percent_of_heat": 2.0}, {"branch": 3, "at": "q = (0, 0, 1/9)", "equivalent_wavevectors": 2, "frequency_cm-1": 43, "speed_km_per_s": 5.8, "lifetime_ps": 32, "percent_of_heat": 1.6}], "heat_capacity_weighted_anharmonic_linewidth_percent_of_frequency": 0.46, "cubic_forces_at_classical_thermal_displacements_percent_of_harmonic": 13, "four_phonon_percent_of_heat_carrying_phonons_scattering": 7, "tunnelling_percent_of_conductivity": 3}, "ground_state": {"method": "r²SCAN", "program": "dft", "energy_above_hull_meV_per_atom": 13, "magnetic_order": "none"}, "notes_on_the_results": {"notes": ["The conductivity would be 7% higher without four-phonon scattering, and unchanged in the relaxation-time approximation.", "Our own correction for the longest sound waves, which phono3py's mesh samples poorly, gives 10% of the conductivity.", "A separate calculation of its harmonic spectrum, by frozen waves, found no imaginary mode at its own wavevectors.", "The remaining notes are on the crystal's structure and ground state.", "The crystal lies 13 meV per atom above another structure of this formula, one from Alexandria in space group I4/mcm too but with its atoms arranged differently."]}, "run_times": {"this_property": ["Drawing of randomly displaced supercells: 1 s on 4 vCPUs (Intel Xeon).", "r²SCAN single point, 72 runs: from 30 s (48 atoms, 3×3×3 k-mesh) to 2.2 min (80 atoms, 36 k-points) on 16 vCPUs (AMD EPYC), summing to 81 min.", "phono3py and FourPhonon, phonon Boltzmann transport with three-phonon scattering and randomly sampled four-phonon processes, after a fit of force constants to given forces (16 atoms, 450 three-phonon q-points): 3.0 min on 16 vCPUs (AMD EPYC).", "Together these used 22 vCPU-hours."]}}